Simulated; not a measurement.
{"formula": "Al3BC", "space_group": "P6_3/mmc", "property": "Bader charges", "method": {"name": "r²SCAN, with Bader's analysis of the density", "program": "our DFT code", "known_error": "In our tests on over 100 crystals, our DFT code's and VASP's mean charges of an element differed by 0.01 e in the median, and by about 0.3 e at most, in perchlorates, where our DFT code's match a calculation with all the electrons."}, "notes": ["A Bader charge is not an oxidation state: in a salt it's usually smaller, and in an alloy it also counts how the atoms share the space.", "Our own script averages the atoms' charges, and gives any maximum of the density on a bond between two like atoms of a non-metal or metalloid to those atoms."], "caution": "The crystal's structure or ground state is in some doubt; see the notes after the results.", "structure": {"cell": {"a": 3.486, "c": 11.474}, "sites": [["Al", "2b", 0, 0, 0.25], ["Al", "4f", "1/3", "2/3", 0.0757], ["B", "2a", 0, 0, 0], ["C", "2c", "1/3", "2/3", 0.25]], "relaxed_in": "r²SCAN", "starting_structure": "a calculated one from the Materials Project"}, "values": {"mean_charges_e": {"Al": 2.29, "B": -3.63, "C": -3.24}, "mean_basin_volumes_Å3": {"Al": 4.7, "B": 24.2, "C": 22.1}}, "ground_state": {"method": "r²SCAN", "program": "our DFT code", "energy_above_hull_meV_per_atom": 8, "magnetic_order": "none"}, "notes_on_the_results": {"notes": ["The remaining notes are on the crystal's structure and ground state.", "The crystal lies 8 meV per atom above another structure of this formula, one from our own calculations in space group Pnma.", "At its size, the gap in r²SCAN is typically 20 to 40% too narrow, by our tests, and can be under half the real one."]}, "run_times": {"this_property": ["Our DFT code, r²SCAN single point with Bader charges (10 atoms, 484 k-points): 8 s on 4 vCPUs (AMD EPYC)."]}}